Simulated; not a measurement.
{"formula": "LaAg2As2", "space_group": "I4/mmm", "property": "electric field gradients and quadrupole couplings", "method": {"name": "r²SCAN", "program": "dft", "known_error": "In our tests on 74 crystals, 83 quadrupole couplings of various elements lay typically 10% from the measured ones, and within 25% four times in five, though small ones can be far off."}, "notes": ["The gradients are for atoms at rest. Vzz is the tensor's principal value of largest size. A coupling is the size of eQVzz/h, for the isotope's tabulated quadrupole moment Q (Stone, IAEA, INDC(NDS)-0833, 2021)."], "caution": "Some of these results are doubtful; see the notes after them.", "values": {"sites": {"La": {"Vzz_1e21_V_per_m2": 6.59, "asymmetry": 0.0, "isotope": "139La", "quadrupole_coupling_size_MHz": 32.8, "highest_NQR_line_MHz": 7.03}, "Ag": {"Vzz_1e21_V_per_m2": 0.93, "asymmetry": 0.0}, "As": {"Vzz_1e21_V_per_m2": 19.4, "asymmetry": 0.0, "Vzz_axis": "along c (towards a neighbouring As)", "isotope": "75As", "quadrupole_coupling_size_MHz": 146, "highest_NQR_line_MHz": 72.8}}}, "structure": {"cell": {"a": 4.154, "c": 12.541}, "sites": [["La", "2a", 0, 0, 0], ["Ag", "4d", 0, 0.5, 0.25], ["As", "4e", 0, 0, 0.3908]], "relaxed_in": "r²SCAN", "starting_structure": "a calculated one from the Alexandria database"}, "ground_state": {"method": "r²SCAN", "program": "dft", "energy_above_hull_meV_per_atom": 122, "magnetic_order": "none"}, "notes_on_the_results": {"notes": ["By Löwdin's projections, As's p orbital along the axis of Vzz holds 1.13 electrons, and the two across it 1.38 each on average. These counts move charge from anions to cations, so they compare only between sites with like neighbours, and to about 0.03 electron. In our tests such counts followed large changes of a gradient, but not always those of about 10%.", "At La and Ag, a coarser mesh of k-points may change the gradient by up to a quarter, or by 0.04 × 10²¹ V/m² where it is small."]}, "run_times": {"this_property": ["r²SCAN single point with electric field gradients, 2 runs (5 atoms): 12 s (1,728 k-points) and 33 s (4,000 k-points) on 4 vCPUs (AMD EPYC).", "r²SCAN single point (5 atoms, 800 k-points): 10 s on 4 vCPUs (AMD EPYC).", "Together these used 3.7 vCPU-minutes."]}}